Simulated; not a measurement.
{"formula": "Nd2Al3Ge4", "space_group": "Cmce", "property": "Bader charges", "method": {"name": "r²SCAN, with Bader's analysis of the density", "program": "our DFT code", "known_error": "In our tests on ten compounds of lanthanides with 4f in the core, our DFT code's charge on the lanthanide was 0.03 to 0.08 e higher than VASP's, and no other element's differed by more."}, "notes": ["Sites are numbered by element in the order of the structure's list, and are given only where an element's atoms differ by 0.05 e or more.", "A Bader charge is not an oxidation state: in a salt it's usually smaller, and in an alloy it also counts how the atoms share the space.", "Our own script averages the atoms' charges, and gives any maximum of the density on a bond between two like atoms of a non-metal or metalloid to those atoms.", "Electrons between the atoms, as in an electride, count as an atom's unless the density has a maximum there.", "The remaining notes are on the crystal's structure and ground state.", "Nd is calculated as trivalent, with its 4f electrons held in the core, so their moment and levels are left out. Its PAW file is pslibrary's, regenerated with an added f projector that was set by agreement with VASP."], "values": {"mean_charges_e": {"Nd": 1.45, "Al": 1.38, "Ge": -1.76}, "charges_of_unlike_sites_e": {"Al1": 1.53, "Al2": 1.31, "Ge1": -1.68, "Ge2": -1.85}, "mean_basin_volumes_Å3": {"Nd": 20.1, "Al": 10.3, "Ge": 27.6}}, "structure": {"cell": {"a": 6.108, "b": 14.945, "c": 7.948}, "sites": [["Nd", "8f", 0, 0.1141, 0.418], ["Al", "4a", 0, 0, 0], ["Al", "8e", 0.25, 0.2843, 0.25], ["Ge", "8e", 0.25, 0.4527, 0.25], ["Ge", "8f", 0, 0.1872, 0.0535]], "relaxed_in": "r²SCAN", "starting_structure": "a calculated one from the Materials Project"}, "ground_state": {"method": "r²SCAN", "program": "our DFT code", "energy_above_hull_meV_per_atom": 55, "magnetic_order_without_4f_moments": "none"}, "run_times": {"this_property": ["Our DFT code, r²SCAN single point with Bader charges (18 atoms, 300 k-points): 32 s on 16 vCPUs (AMD EPYC)."]}}